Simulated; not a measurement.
{"formula": "IrSbSe", "space_group": "P2_1/c", "property": "electric field gradients and quadrupole couplings", "method": {"name": "r²SCAN", "program": "dft", "known_error": "These runs use's own PAW data, which differ from the ground state's."}, "notes": ["The gradients are for atoms at rest. Vzz is the tensor's principal value of largest size. A coupling is the size of eQVzz/h, for the isotope's tabulated quadrupole moment Q (Stone, IAEA, INDC(NDS)-0833, 2021).", "Spin–orbit coupling is left out, which can move the gradients at and beside Ir and Sb. In our tests it moved some heavy elements' by next to nothing, and Bi's in Bi₂Se₃ by over half."], "caution": "Some of these results are doubtful; see the notes after them.", "structure": {"cell": {"a": 6.442, "b": 6.227, "c": 6.439, "beta": 104.08}, "sites": [["Ir", "4e", 0.2437, 0.0035, 0.2463], ["Sb", "4e", 0.357, 0.6278, 0.1413], ["Se", "4e", 0.1437, 0.1264, 0.8529]], "relaxed_in": "r²SCAN", "starting_structure": "a calculated one from the Alexandria database"}, "values": {"sites": {"Ir": {"Vzz_1e21_V_per_m2": 5.95, "asymmetry": 0.96, "Vzz_axis": "at 79° to its shortest bond (to Se)", "isotope": "191Ir", "quadrupole_coupling_size_MHz": 117, "highest_NQR_line_MHz": 67.2}, "Sb": {"Vzz_1e21_V_per_m2": 39.4, "asymmetry": 0.09, "isotope": "121Sb", "quadrupole_coupling_size_MHz": 517, "highest_NQR_line_MHz": 155}, "Se": {"Vzz_1e21_V_per_m2": -8.3, "asymmetry": 0.83}}}, "ground_state": {"method": "r²SCAN", "program": "dft", "energy_above_hull_meV_per_atom": 21, "magnetic_order": "none"}, "notes_on_the_results": {"notes": ["By Löwdin's projections in the DFT code, Ir's d orbitals hold 8.09 electrons, and dxy + dx²−y² − (dxz + dyz)/2 − dz² is −0.04, with z along the axis of Vzz. These counts move charge from anions to cations, so they compare only between sites with like neighbours, and to about 0.03 electron. A positive imbalance makes Vzz more positive, but uneven p orbitals, which aren't counted, often outweigh it.", "The gradient at Ir is less sure than the known error says.", "Where the asymmetry is near 1, Vzz's sign and axis say little.", "The remaining notes are on the crystal's structure and ground state.", "The crystal lies 21 meV per atom above another structure of this formula, one built by analogy with a form of IrSbS, in space group Pca2_1.", "Another structure of this formula, one from the Materials Project in space group P2_13, lies 19 meV per atom below the crystal.", "In r²SCAN, a gap as narrow as this crystal's is often half the real one, or less."]}, "run_times": {"this_property": ["r²SCAN single point with electric field gradients (12 atoms, 150 k-points): 55 s on 4 vCPUs (Intel Xeon).", "r²SCAN single point (12 atoms, 150 k-points): 30 s on 4 vCPUs (AMD EPYC).", "Together these used 5.7 vCPU-minutes."]}}